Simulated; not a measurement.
{"formula": "GeO2", "space_group": "Ama2", "property": "Bader charges", "method": {"name": "r²SCAN, with Bader's analysis of the density", "program": "our DFT code", "known_error": "In our tests on over 100 crystals, our DFT code's and VASP's mean charges of an element differed by 0.01 e in the median, and by about 0.3 e at most, in perchlorates, where our DFT code's match a calculation with all the electrons."}, "notes": ["A Bader charge is not an oxidation state: in a salt it's usually smaller, and in an alloy it also counts how the atoms share the space.", "Our own script averages the atoms' charges, and gives any maximum of the density on a bond between two like atoms of a non-metal or metalloid to those atoms.", "The remaining notes are on the crystal's structure and ground state.", "The gap in r²SCAN is typically 20 to 30% too narrow, by our tests."], "values": {"mean_charges_e": {"Ge": 2.55, "O": -1.27}, "mean_basin_volumes_Å3": {"Ge": 7.9, "O": 18.7}}, "structure": {"cell": {"a": 8.597, "b": 8.957, "c": 5.077}, "sites": [["Ge", "8c", 0.0637, 0.1642, 0], ["O", "4a", 0, 0, 0.1516], ["O", "4b", 0.25, 0.1524, 0.8664], ["O", "8c", 0.0639, 0.3032, 0.2396]], "relaxed_in": "r²SCAN", "starting_structure": "a calculated one from the Alexandria database"}, "ground_state": {"method": "r²SCAN", "program": "our DFT code", "energy_above_hull_meV_per_atom": 80, "magnetic_order": "none"}, "notes_on_the_results": {"notes": ["The basins leave out 7% of the cell, where the density is under 0.001 electrons per bohr³.", "The remaining notes are on the crystal's structure and ground state.", "The crystal lies 80 meV per atom above another structure of this formula, one from the Materials Project in space group P4_2/mnm."]}, "run_times": {"this_property": ["Our DFT code, r²SCAN single point with Bader charges (12 atoms, 180 k-points): 19 s on 4 vCPUs (AMD EPYC)."]}}